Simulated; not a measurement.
{"material": "amorphous SiO₂/largely crystalline HfO₂ with an oxide layer of 50% Ta and 50% Tl", "family": "dipole layers between amorphous silica and largely crystalline hafnia", "design": {"dopant": "Tl", "codopant": "Ta", "share": 50}, "added_cations_1e14_per_cm2": {"Ta": 3.63, "Tl": 3.63}, "method": "Learned potentials made this structure. NEP89 quenched the two films, and PET-MAD relaxed them, and then, with every mass set to 25 u, melted the middle of the stack at 5000 K, held it at 3200 K for 4.5 ps, cooled it to 1400 K in 9 ps and then to 100 K, and relaxed it. r²SCAN at 500 eV (PAW, Γ point, dipole correction) then relaxed it for up to 12 steps, towards 0.12 eV/Å. Atoms tagged 0 stayed where the potentials put them, and those tagged 2 moved as one body. The undoped stacks' and crystalline oxides' values were calculated beforehand in the DFT code, with the same PAW files. A threshold shift is the vacuum step of a blank, which is the same stack with a layer of HfO₂, less this stack's.", "check_against_measurements": "This method missed its check: for six elements, differences between mean shifts were 0.32 V off, where 0.25 was allowed and predicting no change gives 0.44. That supports a large change's direction, and not its size. The other quantities are unchecked. No measured shift was compared for Tl.", "limits": "There is no silicon channel, gate metal or fixed charge, and the layer was put at the interface by hand. The potentials have no explicit long-range electrostatics. PET-MAD's energies favour large dipoles more than r²SCAN's do, so it probably exaggerates differences between layers. The slab's free faces can set its gap. The melt's height is fixed by an assumed volume for each oxide, which the added thickness mostly repeats.", "note": "This is one small glass. Its step scatters from glass to glass by 0.6 to 1.2 V, depending on the layer, so only the mean of many is a prediction. A state's shares are as the DFT code divides it among the atoms, and another division would give other shares.", "zero_of_the_shifts": "The blank only adds HfO₂ to HfO₂, which should shift nothing, yet its vacuum step lies 0.26 ± 0.05 V from that of the stack with no layer, for an unknown cause. So the zero of these shifts is unsure by about that much, and those from the blank were mostly more negative than the measured ones.", "threshold_shift_of_all_cells_V": {"mean": -0.627, "standard_error": 0.073, "cells": 128, "mean_from_the_stack_with_no_layer": -0.362}, "r2SCAN": {"vacuum_step_hafnia_less_silica_eV": -1.089, "slab_gap_eV": 3.341, "highest_filled_state_shares": {"Si": 0.02, "O": 0.67, "Hf": 0.03, "Tl": 0.28, "Ta": 0.0}, "lowest_empty_state_shares": {"Si": 0.0, "O": 0.36, "Hf": 0.09, "Tl": 0.02, "Ta": 0.52}, "threshold_shift_V": -0.695, "largest_force_left_eV_per_angstrom": 1.841, "dopants": {"Ta": {"effective_coordination_number": 5.05, "oxygen_bond_angstrom": 1.936, "share_of_its_oxygens_on_Si": 0.21, "share_of_its_oxygens_on_Hf": 0.79}, "Tl": {"effective_coordination_number": 3.8, "oxygen_bond_angstrom": 2.695, "share_of_its_oxygens_on_Si": 0.67, "share_of_its_oxygens_on_Hf": 0.4}}, "Si_O_Si_bridges": 44, "oxygens_on_one_Si": 8, "O_O_bonds": 0}, "structure_from_the_learned_potentials": {"cell_angstrom": [10.5, 10.5, 29.0], "elements": "Si Si Si O O Si O Si O O O O O Si O Si O Si O O O Si O O Si O O O O O Si Si Si O Si Si O Si O O O O Si O Si O O O O O Si Si O O O Si Si O O O Si O O Si O O O O O O O O O O Hf O Hf Hf Hf O O Hf O O O O O O Hf Hf O Hf Hf O O Hf Hf O O Hf Hf Hf O O O Hf O Hf O Hf Hf O O O O O Hf O O Hf O O O O O O O O O O Hf O O O O O Hf O O Hf O O O Hf Tl O Tl O O Tl O Ta Ta O O O O O O Ta O Ta Tl O", "tags": "01111111100001010101110111110010001100111110011111000000000100001001011121112222112112211221212212122121211122121112112211112121121122212122222111111111111111111111", "positions_angstrom": [[6.223, 4.49, 6.41], [5.902, 4.347, 9.411], [8.248, 2.788, 10.416], [3.07, 3.126, 11.186], [8.058, 4.135, 16.442], [8.999, 1.702, 13.258], [9.187, 2.437, 14.679], [4.353, 2.055, 15.632], [10.446, 1.006, 13.064], [4.187, 0.811, 5.76], [7.568, 8.087, 5.861], [6.368, 3.982, 7.938], [7.666, 4.291, 5.662], [3.433, 7.163, 11.036], [9.73, 7.758, 7.342], [3.788, 1.717, 11.587], [4.166, 2.169, 7.954], [6.368, 0.398, 12.271], [9.373, 4.705, 7.597], [8.669, 2.658, 11.976], [2.615, 0.987, 12.404], [1.217, 0.186, 12.492], [4.89, 8.663, 6.215], [1.601, 9.533, 13.581], [5.698, 7.991, 12.704], [6.589, 5.737, 9.822], [6.513, 7.81, 11.247], [6.881, 0.017, 10.758], [3.679, 10.112, 8.053], [10.27, 10.38, 7.07], [7.482, 0.164, 9.234], [9.988, 9.17, 8.084], [6.169, 7.696, 6.67], [6.127, 0.39, 8.235], [6.049, 7.248, 9.764], [2.808, 4.371, 10.173], [9.416, 6.224, 5.313], [9.2, 7.764, 5.808], [9.428, 3.771, 9.893], [1.366, 4.401, 9.362], [4.231, 7.332, 12.426], [10.376, 7.61, 10.71], [0.947, 8.711, 10.321], [8.571, 9.499, 8.761], [10.389, 3.931, 8.609], [4.433, 7.24, 9.775], [8.363, 1.53, 9.396], [6.686, 3.283, 10.38], [2.432, 8.371, 10.851], [5.618, 9.609, 12.888], [9.216, 4.729, 5.966], [3.746, 9.859, 6.433], [6.428, 7.874, 8.294], [5.076, 3.48, 5.805], [2.205, 9.547, 5.893], [0.645, 10.102, 5.737], [0.906, 2.618, 6.067], [0.977, 9.071, 8.704], [0.717, 1.18, 5.265], [4.274, 4.455, 9.442], [3.995, 2.358, 6.334], [5.842, 6.102, 6.372], [2.51, 2.918, 5.942], [4.596, 0.791, 8.716], [4.154, 0.895, 10.236], [0.59, 2.769, 7.687], [10.373, 3.712, 5.391], [0.676, 10.146, 11.081], [10.183, 8.895, 5.042], [6.193, 7.348, 14.094], [5.268, 1.625, 12.31], [2.677, 5.723, 11.089], [9.659, 4.686, 22.136], [4.527, 8.597, 20.012], [4.356, 4.586, 18.189], [9.218, 3.659, 18.715], [0.91, 0.551, 22.429], [6.159, 8.46, 23.526], [2.655, 3.213, 23.528], [6.159, 9.934, 22.137], [4.418, 0.816, 20.328], [0.99, 9.986, 18.523], [6.159, 1.961, 21.943], [0.917, 8.584, 20.046], [10.226, 7.421, 14.99], [4.407, 1.916, 23.901], [0.909, 1.922, 23.901], [8.114, 1.4, 17.034], [6.061, 2.176, 19.79], [9.659, 3.215, 23.528], [2.66, 9.936, 22.143], [7.749, 5.27, 18.126], [6.156, 3.212, 23.528], [7.557, 6.74, 16.529], [0.909, 7.17, 23.902], [9.662, 8.464, 23.53], [5.569, 7.253, 16.108], [2.659, 1.964, 21.943], [4.636, 5.534, 16.232], [4.409, 0.55, 22.428], [4.407, 5.798, 22.422], [9.226, 7.868, 16.514], [6.162, 7.21, 21.939], [4.342, 6.043, 20.3], [7.905, 1.917, 23.9], [4.291, 10.03, 18.671], [4.356, 3.304, 19.942], [2.648, 2.239, 19.819], [7.91, 7.167, 23.895], [0.908, 5.803, 22.426], [6.168, 7.406, 19.932], [0.905, 4.364, 23.955], [7.897, 5.977, 20.167], [2.688, 0.784, 18.432], [2.5, 3.607, 18.334], [4.408, 4.358, 23.949], [0.89, 4.793, 18.576], [0.789, 0.781, 20.293], [9.665, 1.966, 21.945], [2.66, 8.462, 23.528], [0.377, 3.956, 16.7], [5.879, 6.358, 18.228], [6.415, 3.841, 18.698], [8.022, 1.448, 20.186], [7.907, 4.359, 23.951], [9.759, 8.947, 18.187], [9.661, 9.936, 22.142], [7.786, 8.526, 19.873], [10.356, 1.423, 18.089], [6.158, 4.683, 22.136], [9.597, 7.601, 19.809], [9.683, 6.329, 18.111], [4.41, 7.165, 23.895], [2.658, 7.213, 21.941], [9.67, 7.216, 21.942], [0.867, 6.06, 20.253], [7.908, 5.798, 22.424], [0.818, 3.34, 20.122], [2.656, 4.686, 22.14], [7.909, 0.548, 22.428], [4.411, 9.606, 23.953], [7.908, 9.608, 23.954], [0.911, 9.612, 23.958], [2.672, 7.325, 19.784], [6.127, 4.229, 14.078], [4.528, 2.858, 17.01], [2.465, 5.074, 14.94], [5.764, 1.13, 15.421], [2.703, 8.783, 18.284], [9.095, 8.458, 13.182], [2.569, 6.01, 18.251], [6.814, 0.159, 16.632], [9.806, 2.115, 19.779], [7.962, 9.386, 15.868], [7.681, 0.722, 13.203], [4.036, 3.034, 14.419], [1.056, 9.669, 16.428], [5.976, 0.752, 18.34], [3.294, 0.737, 15.608], [2.465, 9.591, 15.279], [3.683, 8.226, 15.468], [9.354, 2.86, 16.576], [10.467, 5.648, 11.981], [5.564, 9.096, 17.204]]}, "structure_after_r2SCAN": {"cell_angstrom": [10.5, 10.5, 29.0], "elements": "Si Si Si O O Si O Si O O O O O Si O Si O Si O O O Si O O Si O O O O O Si Si Si O Si Si O Si O O O O Si O Si O O O O O Si Si O O O Si Si O O O Si O O Si O O O O O O O O O O Hf O Hf Hf Hf O O Hf O O O O O O Hf Hf O Hf Hf O O Hf Hf O O Hf Hf Hf O O O Hf O Hf O Hf Hf O O O O O Hf O O Hf O O O O O O O O O O Hf O O O O O Hf O O Hf O O O Hf Tl O Tl O O Tl O Ta Ta O O O O O O Ta O Ta Tl O", "tags": "01111111100001010101110111110010001100111110011111000000000100001001011121112222112112211221212212122121211122121112112211112121121122212122222111111111111111111111", "positions_angstrom": [[6.223, 4.49, 6.41], [5.866, 4.315, 9.411], [8.238, 2.767, 10.312], [2.998, 3.123, 11.197], [7.683, 4.277, 16.104], [8.934, 1.657, 13.161], [9.101, 2.588, 14.451], [4.091, 1.91, 15.654], [10.339, 0.86, 13.13], [4.187, 0.811, 5.76], [7.568, 8.087, 5.861], [6.368, 3.982, 7.938], [7.666, 4.291, 5.662], [3.377, 7.138, 10.955], [9.73, 7.758, 7.342], [3.69, 1.702, 11.572], [4.166, 2.169, 7.954], [6.28, 0.443, 12.237], [9.373, 4.705, 7.597], [8.703, 2.524, 11.829], [2.499, 0.961, 12.333], [1.162, 0.101, 12.565], [4.89, 8.663, 6.215], [1.643, 9.542, 13.708], [5.61, 8.019, 12.591], [6.528, 5.715, 9.836], [6.442, 7.858, 11.155], [6.884, 0.099, 10.743], [3.679, 10.112, 8.053], [10.27, 10.38, 7.07], [7.481, 0.175, 9.207], [9.988, 9.17, 8.084], [6.169, 7.696, 6.67], [6.127, 0.39, 8.235], [5.986, 7.219, 9.714], [2.763, 4.359, 10.165], [9.416, 6.224, 5.313], [9.2, 7.764, 5.808], [9.404, 3.777, 9.859], [1.359, 4.394, 9.322], [4.172, 7.334, 12.333], [10.38, 7.533, 10.715], [0.916, 8.66, 10.317], [8.571, 9.499, 8.761], [10.389, 3.931, 8.609], [4.373, 7.199, 9.684], [8.357, 1.543, 9.256], [6.672, 3.246, 10.35], [2.421, 8.382, 10.797], [5.528, 9.629, 12.794], [9.216, 4.729, 5.966], [3.746, 9.859, 6.433], [6.428, 7.874, 8.294], [5.076, 3.48, 5.805], [2.205, 9.547, 5.893], [0.645, 10.102, 5.737], [0.906, 2.618, 6.067], [0.977, 9.071, 8.704], [0.717, 1.18, 5.265], [4.244, 4.409, 9.448], [3.995, 2.358, 6.334], [5.842, 6.102, 6.372], [2.51, 2.918, 5.942], [4.596, 0.791, 8.716], [4.121, 0.896, 10.226], [0.59, 2.769, 7.687], [10.373, 3.712, 5.391], [0.597, 10.037, 11.165], [10.183, 8.895, 5.042], [6.11, 7.326, 13.943], [5.165, 1.654, 12.309], [2.638, 5.71, 11.062], [9.233, 4.915, 21.712], [4.014, 8.82, 19.439], [4.076, 4.813, 18.042], [8.838, 3.89, 18.387], [0.484, 0.78, 22.005], [5.733, 8.689, 23.102], [2.229, 3.442, 23.104], [5.733, 10.162, 21.713], [3.985, 1.012, 19.848], [0.456, 10.19, 18.067], [5.733, 2.19, 21.519], [0.571, 8.802, 19.527], [9.85, 7.309, 14.494], [3.981, 2.146, 23.477], [0.483, 2.15, 23.477], [7.748, 1.577, 16.654], [5.661, 2.28, 19.324], [9.233, 3.444, 23.104], [2.234, 10.165, 21.718], [7.429, 5.453, 17.781], [5.73, 3.441, 23.104], [7.307, 6.934, 16.328], [0.483, 7.398, 23.478], [9.236, 8.693, 23.106], [5.285, 7.22, 15.834], [2.233, 2.193, 21.519], [4.484, 5.356, 16.007], [3.983, 0.779, 22.004], [3.981, 6.027, 21.997], [9.046, 8.002, 16.07], [5.736, 7.439, 21.515], [3.915, 6.238, 19.845], [7.479, 2.146, 23.475], [3.863, 10.311, 18.113], [4.001, 3.499, 19.696], [2.282, 2.466, 19.422], [7.484, 7.396, 23.471], [0.482, 6.032, 22.001], [5.746, 7.716, 19.513], [0.479, 4.593, 23.531], [7.527, 6.261, 19.749], [2.141, 0.944, 18.137], [2.21, 3.874, 17.968], [3.982, 4.587, 23.525], [0.537, 5.033, 18.204], [0.286, 0.959, 19.901], [9.239, 2.195, 21.52], [2.234, 8.691, 23.104], [0.037, 4.169, 16.388], [5.511, 6.529, 17.901], [6.072, 4.047, 18.418], [7.612, 1.68, 19.804], [7.481, 4.588, 23.526], [9.165, 9.213, 17.889], [9.235, 10.165, 21.717], [7.35, 8.788, 19.619], [9.962, 1.653, 17.694], [5.732, 4.912, 21.712], [9.147, 7.839, 19.416], [9.416, 6.548, 17.747], [3.984, 7.394, 23.471], [2.232, 7.442, 21.517], [9.244, 7.444, 21.518], [0.499, 6.288, 19.875], [7.482, 6.027, 22.0], [0.459, 3.537, 19.715], [2.23, 4.915, 21.716], [7.483, 0.777, 22.004], [3.985, 9.836, 23.529], [7.482, 9.837, 23.53], [0.485, 9.841, 23.534], [2.263, 7.56, 19.331], [5.986, 4.118, 14.037], [4.288, 2.56, 17.133], [2.302, 4.789, 14.714], [5.504, 1.108, 15.216], [2.28, 9.014, 17.545], [8.906, 8.549, 12.576], [2.149, 6.294, 17.819], [6.623, 0.136, 16.356], [9.411, 2.333, 19.434], [7.761, 9.463, 15.465], [7.56, 0.77, 13.204], [3.617, 2.848, 14.484], [0.377, 9.404, 16.05], [5.824, 0.587, 18.13], [3.184, 0.46, 15.809], [2.253, 9.326, 15.491], [3.325, 7.821, 15.205], [9.032, 3.029, 16.299], [10.327, 5.657, 12.474], [5.232, 9.114, 16.785]]}, "run_times": ["melt and quench of 2 cells with the learned potential PET-MAD, 64 runs (164 atoms): 2,117 to 5,622 s each on 4 vCPUs (AMD EPYC, Intel Xeon).", "r²SCAN relaxation, 128 runs (164 atoms): 115 to 777 s each on 16 vCPUs (AMD EPYC, Intel Xeon).", "HSE06 single point, 4 runs (164 atoms): 643 to 810 s each on 16 vCPUs (AMD EPYC)."]}